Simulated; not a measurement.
{"material": "amorphous Y₀.₈Ga₀.₂O₁.₅ on monolayer MoS₂", "family": "amorphous insulators on monolayer channels", "design": {"channel": "MoS2", "host": "Y", "guest": "Ga", "share": 0.2, "nitrogen": 0}, "what": "one periodic stack of amorphous Y₀.₈Ga₀.₂O₁.₅ and monolayer MoS₂, with two interfaces", "formula": "Ga9Mo12Y37H8O73S24", "method": "A stack is periodic, with one perfect trigonal prismatic sheet of 12 formula units between the two faces of a film of the insulator. The film was melted and quenched alone by the learned potential PET-MAD, with every mass set to 25 u, and four hydrogens on each face, which extra anions balance (two H₂O in an oxide). Restraints kept it within 21 Å, the anions apart, and each hydrogen on an anion near its face. That potential, with D3's dispersion, laid the sheet on the film and set the stack's height. Then r²SCAN+rVV10 relaxed its atoms for up to about eight steps at Γ, and r²SCAN at one other k-point lined up the sheet and the film's middle by the potentials at their atoms. The insulator's edges are medians over 6 cells of the glass alone, which PET-MAD quenched and r²SCAN relaxed. They are from PBE0 with 1/ε∞ of exact exchange, in one snapshot of PET-MAD's zero-point and 300 K vibrations. The sheet is cut from the 2H crystal, as r²SCAN+rVV10 relaxes that. Its edges are the free sheet's in HSE06, each moved as spin–orbit coupling moves r²SCAN's. The code is our DFT code, but for the crystal, the spin–orbit shifts and the glass's ε∞, which are VASP's.", "check_against_measurements": {"summary": "This method failed its check, against 20 barriers for holes by photoemission on MoS₂ and WS₂ of one or more layers. A change of insulator was 1.31 eV off (root mean square), where 0.5 was allowed and predicting no change gives 1.28. The values were 1.0 eV off, and the worst, one each of TiO₂ and ZnO, 2.5 eV. Three changes of channel on silica were 0.95 eV off, against 0.57. Six conduction edges by internal photoemission were from 0.4 eV too low to 1.4 eV too high. These figures are from before hydrogen was tethered to the anions in the melt. The channel's gap, which the barrier for electrons subtracts, is unchecked, as are the density, the permittivity and the bonds.", "properties": {}}, "caveats": ["The barriers rest on the dipoles of the film's faces, which the potential and the assumed amount of hydrogen set, and the standard errors leave that out. The potential feels no long-range field, and nothing keeps a film unpolarised. So a stack's barriers are for the film's middle, between faces whose own can differ by 2 eV. An insulator that is grown on a sheet may meet it quite differently, and its screening of the sheet's gap isn't included.", "A stack has a gap if r²SCAN gives it over 0.3 eV at its one k-point. The others are averaged in, and the mean is unsound if they are the majority.", "By our own rule, a cell is partly crystallised if its cations' strongest Bragg peak is over half a perfect crystal's. Glassy ones have 0.15 to 0.4 of it, and some lie between.", "The hybrid's gaps of these glasses can miss those of real films by about 2 eV either way. Silica's is 9.9 eV against a measured 8.9 (Afanas'ev and Stesmans, 2000).", "The quick quench leaves defects in some films, such as molecules of water, or silicon with under four anions."], "this_stack": {"electron_barrier_ev": 2.998, "hole_barrier_ev": 0.447, "r2scan_gap_at_one_k_point_ev": 1.365}, "mean_of_all_stacks": {"electron_barrier_ev": 3.084, "hole_barrier_ev": 0.362, "percent_with_a_gap": 100.0}, "partly_crystallised": false, "strongest_bragg_peak_of_the_cations": 0.362, "closest_pair_across_without_hydrogen": {"atoms": "S–O", "angstrom": 2.9}, "hydrogens_on_no_anion": 0, "oxygens_with_two_or_more_hydrogens": 0, "quench_ps": 14.4, "structure_from_learned_potential": {"lattice_angstrom": [[11.0, 0.0, 0.0], [-5.5, 9.526, 0.0], [0.0, 0.0, 24.96]], "sites_fractional": [["Mo", 0.1446, 0.6409, 0.0744], ["S", 0.8112, 0.3083, 0.012], ["S", 0.8073, 0.3063, 0.1371], ["Mo", 0.3098, 0.9741, 0.0726], ["S", 0.975, 0.6389, 0.0135], ["S", 0.9789, 0.6431, 0.1351], ["Mo", 0.1426, 0.1413, 0.0733], ["S", 0.8098, 0.8074, 0.011], ["S", 0.8099, 0.8054, 0.1351], ["Mo", 0.3095, 0.4744, 0.0747], ["S", 0.9753, 0.142, 0.0116], ["S", 0.9761, 0.1393, 0.1363], ["Mo", 0.4771, 0.808, 0.0727], ["S", 0.1403, 0.4717, 0.0141], ["S", 0.1428, 0.4744, 0.1378], ["Mo", 0.4753, 0.3074, 0.0733], ["S", 0.1426, 0.9749, 0.0107], ["S", 0.1443, 0.9755, 0.1353], ["Mo", 0.6421, 0.6397, 0.0732], ["S", 0.3092, 0.3093, 0.0113], ["S", 0.3094, 0.307, 0.1361], ["Mo", 0.809, 0.9743, 0.0736], ["S", 0.4754, 0.6397, 0.0113], ["S", 0.478, 0.6433, 0.1359], ["Mo", 0.6437, 0.1417, 0.0733], ["S", 0.3094, 0.8059, 0.0105], ["S", 0.3127, 0.8099, 0.1351], ["Mo", 0.8078, 0.4721, 0.0746], ["S", 0.4773, 0.1418, 0.0109], ["S", 0.4756, 0.1402, 0.1355], ["Mo", 0.9775, 0.8088, 0.0734], ["S", 0.6433, 0.4737, 0.0113], ["S", 0.6399, 0.473, 0.1358], ["Mo", 0.9742, 0.3061, 0.0755], ["S", 0.6437, 0.975, 0.0107], ["S", 0.6406, 0.9752, 0.1347], ["Ga", 0.3896, 0.7486, 0.351], ["Y", 0.4964, 0.8149, 0.6357], ["O", 0.5646, 0.98, 0.4797], ["O", 0.9022, 0.0377, 0.3845], ["O", 0.8405, 0.7871, 0.8613], ["O", 0.499, 0.9343, 0.8613], ["Ga", 0.1991, 0.0818, 0.7719], ["Y", 0.7596, 0.5299, 0.7043], ["O", 0.2444, 0.5834, 0.4848], ["O", 0.0236, 0.2528, 0.6339], ["Y", 0.8535, 0.3718, 0.4083], ["O", 0.9602, 0.2771, 0.8159], ["O", 0.564, 0.318, 0.7167], ["Y", 0.289, 0.4026, 0.8463], ["O", 0.6107, 0.5447, 0.3027], ["O", 0.3218, 0.0434, 0.3446], ["Y", 0.7882, 0.1655, 0.6303], ["O", 0.2472, 0.4208, 0.7615], ["O", 0.6567, 0.1671, 0.2736], ["Y", 0.5051, 0.0578, 0.4015], ["O", 0.1261, 0.1917, 0.8853], ["Y", 0.1601, 0.7871, 0.5742], ["O", 0.4535, 0.2515, 0.2701], ["O", 0.0129, 0.3003, 0.4474], ["Y", 0.3018, 0.44, 0.4414], ["O", 0.3163, 0.8223, 0.403], ["Y", 0.4172, 0.4371, 0.7125], ["Y", 0.8378, 0.9335, 0.7103], ["O", 0.3784, 0.8296, 0.5657], ["O", 0.273, 0.0295, 0.5805], ["O", 0.2352, 0.3314, 0.5425], ["O", 0.5581, 0.3261, 0.5518], ["O", 0.0094, 0.0259, 0.5307], ["O", 0.4096, 0.657, 0.8231], ["Y", 0.4259, 0.1478, 0.6631], ["Y", 0.6105, 0.0065, 0.7777], ["O", 0.8142, 0.5586, 0.239], ["Y", 0.5006, 0.7503, 0.4985], ["Y", 0.7672, 0.7314, 0.262], ["O", 0.0853, 0.7121, 0.8997], ["Y", 0.8013, 0.8216, 0.5738], ["Y", 0.7427, 0.0418, 0.3133], ["Ga", 0.1904, 0.6943, 0.4502], ["O", 0.9843, 0.9322, 0.6441], ["O", 0.4599, 0.8718, 0.7198], ["O", 0.8259, 0.4891, 0.7962], ["O", 0.9041, 0.698, 0.551], ["Ga", 0.0564, 0.2059, 0.3934], ["O", 0.7885, 0.4578, 0.4789], ["O", 0.1534, 0.815, 0.4901], ["Y", 0.5624, 0.3725, 0.459], ["O", 0.4871, 0.5179, 0.4922], ["O", 0.0782, 0.4991, 0.7138], ["O", 0.4521, 0.6595, 0.3968], ["O", 0.0901, 0.7227, 0.6581], ["O", 0.0335, 0.0872, 0.7535], ["O", 0.5058, 0.9257, 0.3248], ["O", 0.3437, 0.2903, 0.6445], ["O", 0.2326, 0.646, 0.3103], ["O", 0.5513, 0.6989, 0.5757], ["O", 0.5086, 0.4676, 0.8631], ["Y", 0.0322, 0.2858, 0.7298], ["Y", 0.2916, 0.7355, 0.8739], ["O", 0.6147, 0.5606, 0.7598], ["Y", 0.5682, 0.3523, 0.8076], ["O", 0.4147, 0.1343, 0.466], ["O", 0.9117, 0.7616, 0.7352], ["O", 0.22, 0.853, 0.2558], ["O", 0.6274, 0.3055, 0.3834], ["O", 0.027, 0.612, 0.4108], ["O", 0.2102, 0.2037, 0.4226], ["O", 0.5601, 0.0822, 0.6234], ["Y", 0.4794, 0.0663, 0.5405], ["O", 0.7527, 0.9218, 0.2394], ["Y", 0.7816, 0.4693, 0.5701], ["O", 0.2123, 0.5135, 0.8989], ["O", 0.3452, 0.2513, 0.7894], ["Y", 0.7993, 0.066, 0.4717], ["Y", 0.0812, 0.4285, 0.2921], ["Y", 0.1384, 0.8172, 0.3421], ["O", 0.799, 0.1242, 0.7187], ["Y", 0.342, 0.2565, 0.3389], ["Ga", 0.0633, 0.856, 0.6896], ["Y", 0.991, 0.7262, 0.8221], ["O", 0.2347, 0.0055, 0.7116], ["O", 0.7362, 0.1377, 0.3981], ["Y", 0.2926, 0.6517, 0.7463], ["Ga", 0.8739, 0.854, 0.3726], ["O", 0.9602, 0.2018, 0.2707], ["Y", 0.0622, 0.3703, 0.5375], ["O", 0.7324, 0.9346, 0.6345], ["O", 0.953, 0.8203, 0.3113], ["O", 0.8295, 0.2158, 0.542], ["Y", 0.9453, 0.0088, 0.8411], ["O", 0.7029, 0.8132, 0.3357], ["Y", 0.9133, 0.6911, 0.4626], ["Y", 0.1363, 0.1426, 0.6009], ["O", 0.8299, 0.4038, 0.6499], ["Ga", 0.0243, 0.5274, 0.6508], ["Y", 0.6249, 0.6848, 0.8295], ["Ga", 0.5912, 0.6191, 0.367], ["Y", 0.4633, 0.4652, 0.5782], ["Ga", 0.8392, 0.3358, 0.8122], ["O", 0.9014, 0.4132, 0.3247], ["O", 0.111, 0.9576, 0.8253], ["Y", 0.1745, 0.0333, 0.4762], ["O", 0.1852, 0.7212, 0.8019], ["O", 0.654, 0.207, 0.8203], ["O", 0.036, 0.8873, 0.4132], ["O", 0.4027, 0.6065, 0.6755], ["O", 0.7306, 0.854, 0.4961], ["Y", 0.6839, 0.376, 0.2938], ["Y", 0.4333, 0.0479, 0.266], ["O", 0.6819, 0.5597, 0.6276], ["O", 0.1789, 0.3477, 0.3475], ["O", 0.7353, 0.9053, 0.7913], ["O", 0.0498, 0.5399, 0.578], ["O", 0.4618, 0.4267, 0.3923], ["O", 0.7521, 0.6711, 0.4084], ["H", 0.2274, 0.7693, 0.2518], ["H", 0.7646, 0.9664, 0.2053], ["H", 0.8941, 0.574, 0.2183], ["H", 0.9713, 0.1429, 0.2451], ["H", 0.1246, 0.4606, 0.9173], ["H", 0.5317, 0.0231, 0.8789], ["H", 0.0483, 0.7232, 0.9329], ["H", 0.1737, 0.1516, 0.9046]]}, "structure_after_r2scan": {"lattice_angstrom": [[11.0, 0.0, 0.0], [-5.5, 9.526, 0.0], [0.0, 0.0, 24.96]], "sites_fractional": [["Mo", 0.1133, 0.5737, 0.0731], ["S", 0.7793, 0.2403, 0.0116], ["S", 0.7788, 0.2394, 0.1374], ["Mo", 0.2789, 0.9065, 0.0741], ["S", 0.9443, 0.5721, 0.0115], ["S", 0.9485, 0.5734, 0.136], ["Mo", 0.1131, 0.0739, 0.0739], ["S", 0.7787, 0.7391, 0.0116], ["S", 0.7795, 0.7414, 0.1364], ["Mo", 0.2796, 0.4067, 0.0743], ["S", 0.9458, 0.0739, 0.0113], ["S", 0.9465, 0.0736, 0.1359], ["Mo", 0.446, 0.7399, 0.073], ["S", 0.1115, 0.4044, 0.0123], ["S", 0.1128, 0.4081, 0.137], ["Mo", 0.4461, 0.2409, 0.0748], ["S", 0.1126, 0.9073, 0.0117], ["S", 0.1127, 0.907, 0.1369], ["Mo", 0.6124, 0.5728, 0.0745], ["S", 0.2806, 0.2408, 0.0117], ["S", 0.2788, 0.2402, 0.1372], ["Mo", 0.7786, 0.9069, 0.0736], ["S", 0.4463, 0.572, 0.0112], ["S", 0.4458, 0.5744, 0.1367], ["Mo", 0.6127, 0.0736, 0.074], ["S", 0.2801, 0.7415, 0.0106], ["S", 0.2798, 0.7395, 0.136], ["Mo", 0.7791, 0.4063, 0.0746], ["S", 0.4458, 0.0744, 0.0119], ["S", 0.4456, 0.0727, 0.1372], ["Mo", 0.9462, 0.74, 0.0742], ["S", 0.6125, 0.4065, 0.0119], ["S", 0.613, 0.4067, 0.1375], ["Mo", 0.9451, 0.24, 0.0745], ["S", 0.6131, 0.9077, 0.0106], ["S", 0.6103, 0.9057, 0.1356], ["Ga", 0.3991, 0.7626, 0.351], ["Y", 0.5077, 0.8368, 0.6347], ["O", 0.5699, 0.9993, 0.4777], ["O", 0.9056, 0.0563, 0.3816], ["O", 0.8536, 0.8087, 0.8613], ["O", 0.509, 0.9532, 0.8619], ["Ga", 0.2116, 0.1034, 0.7707], ["Y", 0.7705, 0.5504, 0.7051], ["O", 0.2454, 0.5998, 0.4855], ["O", 0.0322, 0.2753, 0.6332], ["Y", 0.8594, 0.3925, 0.4048], ["O", 0.975, 0.3015, 0.8155], ["O", 0.5726, 0.338, 0.7173], ["Y", 0.2997, 0.4245, 0.8456], ["O", 0.602, 0.5504, 0.3044], ["O", 0.3262, 0.0644, 0.3448], ["Y", 0.7959, 0.1867, 0.6309], ["O", 0.2595, 0.4433, 0.7606], ["O", 0.659, 0.1797, 0.2709], ["Y", 0.5093, 0.0752, 0.4008], ["O", 0.137, 0.2125, 0.885], ["Y", 0.1707, 0.8073, 0.5727], ["O", 0.4577, 0.2632, 0.2667], ["O", 0.0189, 0.3189, 0.4445], ["Y", 0.3085, 0.4539, 0.4483], ["O", 0.3174, 0.8359, 0.3997], ["Y", 0.43, 0.4581, 0.7123], ["Y", 0.848, 0.9547, 0.7098], ["O", 0.3877, 0.8505, 0.5648], ["O", 0.279, 0.0495, 0.5768], ["O", 0.2428, 0.3544, 0.5408], ["O", 0.566, 0.3433, 0.5528], ["O", 0.0171, 0.0504, 0.5306], ["O", 0.4189, 0.6755, 0.8231], ["Y", 0.4381, 0.173, 0.6616], ["Y", 0.6227, 0.0268, 0.7779], ["O", 0.8174, 0.5789, 0.2362], ["Y", 0.5103, 0.7723, 0.4971], ["Y", 0.7598, 0.7409, 0.2648], ["O", 0.0945, 0.7307, 0.9009], ["Y", 0.8153, 0.8528, 0.5714], ["Y", 0.7459, 0.0582, 0.3123], ["Ga", 0.1951, 0.7098, 0.4484], ["O", 0.9951, 0.9554, 0.6435], ["O", 0.475, 0.8893, 0.7202], ["O", 0.8364, 0.5097, 0.796], ["O", 0.9068, 0.7181, 0.5503], ["Ga", 0.0649, 0.2203, 0.3926], ["O", 0.7973, 0.4755, 0.478], ["O", 0.1583, 0.8314, 0.4884], ["Y", 0.5708, 0.3909, 0.46], ["O", 0.4999, 0.5382, 0.4948], ["O", 0.0902, 0.5209, 0.7127], ["O", 0.4584, 0.6794, 0.4017], ["O", 0.0993, 0.7434, 0.6569], ["O", 0.0456, 0.109, 0.7527], ["O", 0.5113, 0.9426, 0.3253], ["O", 0.352, 0.3118, 0.644], ["O", 0.2613, 0.6449, 0.3054], ["O", 0.567, 0.726, 0.5748], ["O", 0.5181, 0.488, 0.8638], ["Y", 0.0448, 0.3081, 0.7289], ["Y", 0.3016, 0.7537, 0.873], ["O", 0.6254, 0.581, 0.7611], ["Y", 0.5785, 0.3725, 0.8082], ["O", 0.4229, 0.1549, 0.4654], ["O", 0.9245, 0.7844, 0.7352], ["O", 0.2265, 0.8503, 0.2617], ["O", 0.6303, 0.3252, 0.3799], ["O", 0.0327, 0.6333, 0.4075], ["O", 0.2171, 0.223, 0.4241], ["O", 0.5681, 0.1009, 0.6233], ["Y", 0.4898, 0.0882, 0.5399], ["O", 0.7529, 0.931, 0.2385], ["Y", 0.7887, 0.4898, 0.5706], ["O", 0.2309, 0.5368, 0.9036], ["O", 0.3548, 0.2735, 0.79], ["Y", 0.8045, 0.089, 0.4696], ["Y", 0.0889, 0.4384, 0.2892], ["Y", 0.1394, 0.8437, 0.346], ["O", 0.8101, 0.1464, 0.7195], ["Y", 0.359, 0.2837, 0.338], ["Ga", 0.0737, 0.8779, 0.6882], ["Y", 0.0021, 0.7464, 0.8213], ["O", 0.2463, 0.0285, 0.7097], ["O", 0.7403, 0.1583, 0.3955], ["Y", 0.3045, 0.6713, 0.7451], ["Ga", 0.8732, 0.8713, 0.3735], ["O", 0.9548, 0.2138, 0.2617], ["Y", 0.0644, 0.3879, 0.5371], ["O", 0.7436, 0.9584, 0.6346], ["O", 0.9511, 0.8356, 0.3113], ["O", 0.8336, 0.2334, 0.5417], ["Y", 0.958, 0.0295, 0.8396], ["O", 0.6982, 0.825, 0.3369], ["Y", 0.9184, 0.7087, 0.4625], ["Y", 0.1468, 0.1664, 0.6005], ["O", 0.8387, 0.4242, 0.6503], ["Ga", 0.033, 0.5479, 0.6501], ["Y", 0.6361, 0.7054, 0.8306], ["Ga", 0.5909, 0.6326, 0.3697], ["Y", 0.4752, 0.4916, 0.5802], ["Ga", 0.8505, 0.3562, 0.8115], ["O", 0.9085, 0.43, 0.3207], ["O", 0.124, 0.9783, 0.8242], ["Y", 0.1832, 0.0536, 0.4777], ["O", 0.1941, 0.7369, 0.8018], ["O", 0.6653, 0.2275, 0.8207], ["O", 0.0383, 0.9087, 0.414], ["O", 0.4127, 0.6243, 0.6729], ["O", 0.7403, 0.8779, 0.4928], ["Y", 0.6873, 0.3881, 0.2911], ["Y", 0.4336, 0.0573, 0.2673], ["O", 0.6847, 0.5726, 0.6299], ["O", 0.1778, 0.3403, 0.3391], ["O", 0.7475, 0.9259, 0.7913], ["O", 0.0534, 0.5588, 0.5769], ["O", 0.4649, 0.4454, 0.3961], ["O", 0.7576, 0.6868, 0.4076], ["H", 0.243, 0.7706, 0.2652], ["H", 0.8053, 0.0019, 0.2123], ["H", 0.9177, 0.6181, 0.2363], ["H", 0.0025, 0.1618, 0.2554], ["H", 0.1392, 0.4812, 0.919], ["H", 0.5429, 0.0439, 0.8782], ["H", 0.0581, 0.7546, 0.9316], ["H", 0.1886, 0.1713, 0.9004]]}, "definitions": "The barrier for holes is the channel's valence edge less the insulator's, and that for electrons is the insulator's conduction edge less the channel's. By our own rule, the glass's valence edge passes over one filled level for every 20 anions, which in oxides usually puts it 0.2 to 0.7 eV under the highest, and with nitrogen can put it further. Its conduction edge passes over up to as many empty levels that are spread over fewer than ten atoms.", "run_times": ["r²SCAN and HSE06 on the channel in our DFT code, 2 runs (3 to 12 atoms): 8 to 30 s each on 16 vCPUs (AMD EPYC, Intel Xeon).", "melt, quench and vibrations of the glass with PET-MAD, 6 runs (100 atoms): 1,269 to 1,953 s each on 4 vCPUs (AMD EPYC).", "r²SCAN relaxation of the glass in our DFT code, 6 runs (100 atoms): 99 to 642 s each on 16 vCPUs (AMD EPYC, Intel Xeon).", "levels of the glass in our DFT code, once with HSE06 and twice with dielectric-dependent PBE0, 6 runs (100 atoms): 203 to 307 s each on 16 vCPUs (AMD EPYC).", "melt and quench of the film with PET-MAD, 16 runs (127 atoms): 789 to 1,970 s each on 4 vCPUs (AMD EPYC, Intel Xeon).", "relaxation of the sheet on the film with PET-MAD and D3, 16 runs (163 atoms): 282 to 699 s each on 4 vCPUs (AMD EPYC, Intel Xeon).", "r²SCAN+rVV10 relaxation of the stack in our DFT code, 16 runs (163 atoms): 71 to 140 s each on 16 vCPUs (AMD EPYC)."]}